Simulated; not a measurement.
{"formula": "Na2ZnPd2O6", "space_group": "C2/m", "property": "relaxed structure and formation energy", "method": {"name": "r²SCAN", "program": "dft", "known_error": "On oxides and halides in our tests, it missed measured formation enthalpies by 0.07 eV per atom and volumes by 1% on average. Its competing phases and elements may have used any of our builds. Put on one zero, their energies agreed within 0.13 meV per atom in nine of ten, but about one magnetic run in fifty ended in another state."}, "notes": ["A learned potential took the relaxation's first steps, and DFT finished it. No distortion of lower symmetry was looked for, except any that an order of spins or orbitals brings, so the crystal may be unstable against one.", "The hull is built from a list of measured and predicted phases of these elements, in the same method. Most of those were relaxed by a learned potential and then loosely by DFT, which in a few left the potential's cell as it was.", "In our tests the cohesive energies of 22 transition metals missed by 0.4 eV per atom on average, and a compound carries its elements' errors in proportion.", "A label such as O1 counts that element's sites, in the structure's order.", "The formation energy is relative to bcc Na, hcp Zn, fcc Pd (ferromagnetic in r²SCAN, unlike the real metal; the moments lower that metal by about 10 meV per Pd atom) and O₂ molecules.", "Our list of phases has no other structure of this formula, so none was compared.", "The gap of an oxide of Zn, Cd, In or tetravalent Sn in r²SCAN is often half the real one."], "values": {"formation_energy_eV_per_atom": -1.153, "energy_above_hull_meV_per_atom": 0, "cohesive_energy_eV_per_atom": 3.78, "band_gap_eV": 1.69, "gap_is_direct": false, "least_direct_gap_eV": 1.77, "density_g_per_cm3": 5.4, "volume_Å3_per_atom": 11.75, "magnetic_order": "none", "dimensions_of_bonding": 3, "is_polar": false, "nearest_neighbours_Å": {"Pd–O": 2.01, "Zn–O": 2.05, "Na–O": 2.37}, "neighbours": {"Na": "6 O (2 at 2.37, 2 at 2.39 and 2 at 2.40 Å) [NaO₆ octahedron, angles 76 to 103°]", "Zn": "6 O (2 at 2.05 and 4 at 2.13 Å) [ZnO₆ octahedron, angles 81 to 99°]", "Pd": "6 O (2 at 2.01, 2 at 2.02 and 2 at 2.03 Å) [PdO₆ octahedron, angles 82 to 97°]", "O1": "2 Pd at 2.03 Å, 1 Zn at 2.05 Å and 2 Na at 2.40 Å", "O2": "2 Pd at 2.01 and 2.02 Å, 1 Zn at 2.13 Å and 2 Na at 2.37 and 2.39 Å"}, "shortest_distances_of_other_pairs_Å": {"Na–Na": 2.99, "Zn–Pd": 3.02, "Pd–Pd": 3.04, "Na–Zn": 3.19, "Na–Pd": 3.22}, "lowest_mixture_of_other_formulas": [{"formula": "Na2PdO3", "space_group": "Fddd", "share_of_atoms": 0.409, "formation_energy_eV_per_atom": -1.252, "structure_is_by_analogy": true}, {"formula": "Zn2PdO4", "space_group": "P4_122", "share_of_atoms": 0.318, "formation_energy_eV_per_atom": -1.18, "structure_is_from": "Alexandria"}, {"formula": "Na2Pd3O7", "space_group": "P-1", "share_of_atoms": 0.273, "formation_energy_eV_per_atom": -0.882, "structure_is_by_analogy": true}], "energy_above_that_mixture_meV_per_atom": -25}, "structure": {"cell": {"a": 5.224, "b": 9.189, "c": 5.647, "beta": 107.57}, "sites": [["Na", "4g", 0, 0.1625, 0], ["Zn", "2c", 0, 0, 0.5], ["Pd", "4h", 0, 0.3346, 0.5], ["O", "4i", 0.275, 0, 0.3059], ["O", "8j", 0.2349, 0.1763, 0.6963]], "relaxed_in": "r²SCAN", "before_relaxation": {"source": "a calculated one from the Alexandria database", "space_group": "C2/m", "cell": {"a": 5.318, "b": 9.363, "c": 5.747, "beta": 107.72}, "sites": [["Na", "4g", 0, 0.1634, 0], ["Zn", "2c", 0, 0, 0.5], ["Pd", "4h", 0, 0.3346, 0.5], ["O", "4i", 0.274, 0, 0.3078], ["O", "8j", 0.2351, 0.1768, 0.6956]]}}, "notes_on_the_results": {"notes": ["Through its 6 O, Na shares edges with 3 Na, 2 Zn and 4 Pd, and corners with 2 Zn and 4 Pd. Through its 6 O, Zn shares edges with 4 Na and 6 Pd, and corners with 4 Na. Through its 6 O, Pd shares edges with 4 Na, 3 Zn and 3 Pd, and corners with 4 Na.", "The relaxed crystal is itself among the listed phases, one from Alexandria.", "No moments survive from a start with parallel spins.", "The band gap is indirect, from a point near k = (0.28, 1, −0.1) to a point near k = (0.7, 0, −0.33). The least direct gap lies at a point near k = (0.74, 0, −0.34). Here k is in the reciprocal axes of the conventional cell."]}, "run_times": {"relaxation_and_ground_state": ["The learned potential PET-MAD, first guess at the structure, which DFT may not use (11 atoms): 13 s on 4 vCPUs (Intel Xeon).", "r²SCAN single point, 2 runs (11 atoms): 12 s (80 k-points, spin-polarised) and 14 s (288 k-points) on 4 vCPUs (AMD EPYC).", "r²SCAN relaxation (11 atoms, 80 k-points, 6 steps): 13 s on 4 vCPUs (AMD EPYC).", "r²SCAN single point with band energies (11 atoms, 80 k-points, bands at 152 k-points): 7 s on 16 vCPUs (AMD EPYC).", "r²SCAN single point with band energies (11 atoms, 80 k-points, bands at 21 k-points): 10 s on 4 vCPUs (AMD EPYC).", "Together these used 6.0 vCPU-minutes."]}}